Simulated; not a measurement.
{"film": "amorphous InGaZnO₄ (cooled at 3 K/ps)", "defect": "an oxygen vacancy", "method": "Plane-wave PAW DFT in VASP 6.6.1, with the potentials In_d, Ga_d_GW, Zn, O and H, at 450 eV, in a periodic amorphous cell of about 72 metal atoms, made self-consistent at the one k-point (¼, ¼, ¼). Each run begins with a rough one in PBEsol, which in a charged cell gives a BRMIX warning, as it starts from neutral atoms. Every run is a single point at a structure that r²SCAN relaxed in our DFT code, in a cell that a learned potential had quenched. A defect's structure is a minimum from a search about one site. It needn't be the lowest there, nor its charge the stable one. The cell has one defect for about 100 O, and a uniform background cancels any charge. Its O are matched to the perfect film's by the least movement, which also names any vacant site, and a distance from the defect is from the nearest of that site and its H. The O K edge is the absorption of X-rays by one O's 1s electron, in the dipole approximation, as the mean of three polarisations. The cell is made self-consistent, without spin, with a whole 1s electron or half of one taken from that O and from the cell, in the meta-GGA r²SCAN or LAK. With that density held, the empty levels are found at four special k-points. A line's energy is its level, plus the cost in total energy of the whole hole in the same functional, plus one constant for each method, which puts crystalline ZnO's highest peak at 537.6 eV, the median of seven published spectra, which span 1.1 eV. Lines are Gaussians, 1 eV wide at half height, and there are no vibrations or excitations of a second electron. Everything is for 528 to 548 eV. The edge is where the cross-section first reaches 0.25 Mb, the mean energy is weighted by it, and a peak is a maximum that stands out by 3% of the highest. An initial-state shift is the depth of r²SCAN's 1s level with no hole, less the mean in the perfect cell. For that, the levels of the half of the atoms that lie furthest from the defect are aligned with the perfect cell's. The O is the hydroxyl's, or at a vacancy the one within 4 Å whose level the vacancy changes most, up or down. It's compared with the O at the same site of the perfect film. A film's spectrum would be the mean over all its O. In, Ga and Zn count as bonded to O within 2.65, 2.35 and 2.5 Å, and to H within 2.45, 2.2 and 2.25, and H to O within 1.3. Sites with no such form, which can be most of them, give no value. Two sites that lead to one form count once, and a quantity is over those that have it in all its methods.", "film's_making": "The film is modelled by 8 cubic, periodic and stoichiometric cells of 168 atoms, with no surface and no hydrogen of their own. A learned potential cooled each from a melt, at 3 K/ps from 1,900 to 700 K, at no pressure. r²SCAN relaxed the cells to zero pressure, though a cube keeps a shear stress of about 1 GPa, and aged them: it put a vacancy (neutral, and +2) or a proton at each O, or a hydride beside each metal atom, relaxed, undid that and relaxed again, and kept any form that was over 0.04 eV lower with no O–O or metal–metal bond. A wider search can still find lower ones. A sputtered or ALD film isn't made so, and its structure may differ.", "known_errors": "At three sites in r²SCAN with a whole hole, a 3×3×3 mesh in place of the four k-points changed the cross-section by 1% on average, and moved the edge and peaks by at most 0.1 eV, though a faint peak can come or go. No larger cell was tried, and no second code has repeated a spectrum.", "lab_check": "Six measured peaks of crystalline β-Ga₂O₃, In₂O₃ and Mg(OH)₂ were compared with our nearest ones. On the scale that we had fixed beforehand, from the highest peaks of ZnO and MgO, r²SCAN's with a whole hole were 1.0 eV off on average, or 30% of the peaks' spacing, which misses our bar of 15%. That matched different peaks of MgO, so after seeing the spectra we set the scale here on ZnO alone. On it the miss is 0.5 eV (15%) with a whole hole in either functional, which is no fresh test. Half a hole does as well on the oxides, but gives no separate first peak in the hydroxide. The heights weren't checked, and we found no measured spectrum of a film like these or of a defect.", "summary_of": "O K edges", "density_g/cm³": 5.88, "cells": 8, "the change from the perfect film in the edge of the most changed O within 4 Å at charge +2, in eV": {"values": 38, "how_many_of_those_are_of_a_form_that": {"leaves a lasting rearrangement of the film": 16, "lies over another that a wider search found at its site": 14, "relaxes to another structure in HSE06": 1}, "mean": {"r²SCAN, whole hole": -0.13, "r²SCAN, half a hole": -0.13, "LAK, whole hole": -0.2}, "standard_deviation": {"r²SCAN, whole hole": 0.56, "r²SCAN, half a hole": 0.56, "LAK, whole hole": 0.6}, "least": {"r²SCAN, whole hole": -1.34, "r²SCAN, half a hole": -1.27, "LAK, whole hole": -1.6}, "most": {"r²SCAN, whole hole": 1.14, "r²SCAN, half a hole": 1.28, "LAK, whole hole": 1.13}, "mean_by_the_atom's_neighbours,_or_for_a_hydroxyl's_H_by_its_O's": {"In2Ga2 (4 values)": {"r²SCAN, whole hole": 0.26, "r²SCAN, half a hole": 0.28, "LAK, whole hole": 0.2}, "In2GaZn (5 values)": {"r²SCAN, whole hole": 0.29, "r²SCAN, half a hole": 0.27, "LAK, whole hole": 0.25}, "In3 (3 values)": {"r²SCAN, whole hole": -0.7, "r²SCAN, half a hole": -0.68, "LAK, whole hole": -0.81}, "InGa2Zn (3 values)": {"r²SCAN, whole hole": 0.4, "r²SCAN, half a hole": 0.38, "LAK, whole hole": 0.36}, "InGaZn (4 values)": {"r²SCAN, whole hole": -0.44, "r²SCAN, half a hole": -0.45, "LAK, whole hole": -0.51}, "InGaZn2 (4 values)": {"r²SCAN, whole hole": -0.05, "r²SCAN, half a hole": -0.2, "LAK, whole hole": -0.2}}}, "the change from the perfect film in the edge of the most changed O within 4 Å at charge 0, in eV": {"values": 31, "how_many_of_those_are_of_a_form_that": {"leaves a lasting rearrangement of the film": 3, "is shallow in r²SCAN, and may ionise in a larger cell": 2}, "mean": {"r²SCAN, whole hole": -0.36, "r²SCAN, half a hole": -0.46, "LAK, whole hole": -0.37}, "standard_deviation": {"r²SCAN, whole hole": 0.3, "r²SCAN, half a hole": 0.34, "LAK, whole hole": 0.3}, "least": {"r²SCAN, whole hole": -1.2, "r²SCAN, half a hole": -1.18, "LAK, whole hole": -1.11}, "mean_by_the_atom's_neighbours,_or_for_a_hydroxyl's_H_by_its_O's": {"Ga2Zn2 (3 values)": {"r²SCAN, whole hole": -0.19, "r²SCAN, half a hole": -0.5, "LAK, whole hole": -0.22}, "InGa2 (5 values)": {"r²SCAN, whole hole": -0.32, "r²SCAN, half a hole": -0.45, "LAK, whole hole": -0.31}, "InGaZn (6 values)": {"r²SCAN, whole hole": -0.43, "r²SCAN, half a hole": -0.61, "LAK, whole hole": -0.44}}}, "the change from the perfect film in the mean energy of the most changed O within 4 Å at charge +2, in eV": {"values": 38, "how_many_of_those_are_of_a_form_that": {"leaves a lasting rearrangement of the film": 16, "lies over another that a wider search found at its site": 14, "relaxes to another structure in HSE06": 1}, "mean": {"r²SCAN, whole hole": -0.09, "r²SCAN, half a hole": -0.12, "LAK, whole hole": -0.1}, "standard_deviation": {"r²SCAN, whole hole": 0.19, "r²SCAN, half a hole": 0.22, "LAK, whole hole": 0.19}, "least": {"r²SCAN, whole hole": -0.52, "r²SCAN, half a hole": -0.62, "LAK, whole hole": -0.56}, "most": {"r²SCAN, whole hole": 0.24, "r²SCAN, half a hole": 0.44, "LAK, whole hole": 0.22}, "mean_by_the_atom's_neighbours,_or_for_a_hydroxyl's_H_by_its_O's": {"In2Ga2 (4 values)": {"r²SCAN, whole hole": 0.03, "r²SCAN, half a hole": 0.0, "LAK, whole hole": 0.02}, "In2GaZn (5 values)": {"r²SCAN, whole hole": -0.15, "r²SCAN, half a hole": -0.17, "LAK, whole hole": -0.15}, "In3 (3 values)": {"r²SCAN, whole hole": -0.08, "r²SCAN, half a hole": -0.13, "LAK, whole hole": -0.11}, "InGa2Zn (3 values)": {"r²SCAN, whole hole": 0.03, "r²SCAN, half a hole": 0.04, "LAK, whole hole": 0.01}, "InGaZn (4 values)": {"r²SCAN, whole hole": 0.04, "r²SCAN, half a hole": -0.01, "LAK, whole hole": 0.03}, "InGaZn2 (4 values)": {"r²SCAN, whole hole": -0.21, "r²SCAN, half a hole": -0.27, "LAK, whole hole": -0.24}}}, "the change from the perfect film in the mean energy of the most changed O within 4 Å at charge 0, in eV": {"values": 31, "how_many_of_those_are_of_a_form_that": {"leaves a lasting rearrangement of the film": 3, "is shallow in r²SCAN, and may ionise in a larger cell": 2}, "mean": {"r²SCAN, whole hole": -0.04, "r²SCAN, half a hole": -0.13, "LAK, whole hole": -0.04}, "standard_deviation": {"r²SCAN, whole hole": 0.21, "LAK, whole hole": 0.21}, "least": {"r²SCAN, whole hole": -0.39, "LAK, whole hole": -0.41}, "most": {"r²SCAN, whole hole": 0.39, "r²SCAN, half a hole": 0.33, "LAK, whole hole": 0.37}, "mean_by_the_atom's_neighbours,_or_for_a_hydroxyl's_H_by_its_O's": {"Ga2Zn2 (3 values)": {"r²SCAN, whole hole": -0.26, "r²SCAN, half a hole": -0.36, "LAK, whole hole": -0.27}, "InGa2 (5 values)": {"r²SCAN, whole hole": 0.1, "r²SCAN, half a hole": 0.02, "LAK, whole hole": 0.09}, "InGaZn (6 values)": {"r²SCAN, whole hole": -0.06, "r²SCAN, half a hole": -0.17, "LAK, whole hole": -0.07}}}, "the edge of the most changed O within 4 Å at charge +2, in eV": {"values": 38, "how_many_of_those_are_of_a_form_that": {"leaves a lasting rearrangement of the film": 16, "lies over another that a wider search found at its site": 14, "relaxes to another structure in HSE06": 1}, "mean": {"r²SCAN, whole hole": 531.78, "r²SCAN, half a hole": 531.71, "LAK, whole hole": 531.66}, "standard_deviation": {"r²SCAN, whole hole": 0.56, "r²SCAN, half a hole": 0.55, "LAK, whole hole": 0.6}, "least": {"r²SCAN, whole hole": 530.17, "r²SCAN, half a hole": 530.11, "LAK, whole hole": 529.9}, "most": {"r²SCAN, whole hole": 532.61, "r²SCAN, half a hole": 532.55, "LAK, whole hole": 532.57}, "mean_by_the_atom's_neighbours,_or_for_a_hydroxyl's_H_by_its_O's": {"In2Ga2 (4 values)": {"r²SCAN, whole hole": 532.29, "r²SCAN, half a hole": 532.2, "LAK, whole hole": 532.23}, "In2GaZn (5 values)": {"r²SCAN, whole hole": 531.96, "r²SCAN, half a hole": 531.8, "LAK, whole hole": 531.88}, "In3 (3 values)": {"r²SCAN, whole hole": 530.7, "r²SCAN, half a hole": 530.62, "LAK, whole hole": 530.57}, "InGa2Zn (3 values)": {"r²SCAN, whole hole": 532.32, "r²SCAN, half a hole": 532.26, "LAK, whole hole": 532.2}, "InGaZn (4 values)": {"r²SCAN, whole hole": 531.8, "r²SCAN, half a hole": 531.79, "LAK, whole hole": 531.67}, "InGaZn2 (4 values)": {"r²SCAN, whole hole": 532.07, "r²SCAN, half a hole": 531.91, "LAK, whole hole": 531.95}}}, "the edge of the most changed O within 4 Å at charge 0, in eV": {"values": 31, "how_many_of_those_are_of_a_form_that": {"leaves a lasting rearrangement of the film": 3, "is shallow in r²SCAN, and may ionise in a larger cell": 2}, "mean": {"r²SCAN, whole hole": 531.87, "r²SCAN, half a hole": 531.71, "LAK, whole hole": 531.82}, "standard_deviation": {"r²SCAN, whole hole": 0.5, "r²SCAN, half a hole": 0.56, "LAK, whole hole": 0.49}, "least": {"r²SCAN, whole hole": 531.04, "LAK, whole hole": 531.0}, "most": {"r²SCAN, whole hole": 533.02, "r²SCAN, half a hole": 532.91, "LAK, whole hole": 532.97}, "mean_by_the_atom's_neighbours,_or_for_a_hydroxyl's_H_by_its_O's": {"Ga2Zn2 (3 values)": {"r²SCAN, whole hole": 532.58, "r²SCAN, half a hole": 532.41, "LAK, whole hole": 532.52}, "InGa2 (5 values)": {"r²SCAN, whole hole": 532.07, "r²SCAN, half a hole": 531.92, "LAK, whole hole": 532.03}, "InGaZn (6 values)": {"r²SCAN, whole hole": 531.64, "r²SCAN, half a hole": 531.41, "LAK, whole hole": 531.6}}}, "the mean energy of the most changed O within 4 Å at charge +2, in eV": {"values": 38, "how_many_of_those_are_of_a_form_that": {"leaves a lasting rearrangement of the film": 16, "lies over another that a wider search found at its site": 14, "relaxes to another structure in HSE06": 1}, "mean": {"r²SCAN, whole hole": 538.49, "r²SCAN, half a hole": 538.72, "LAK, whole hole": 538.45}, "standard_deviation": {"r²SCAN, whole hole": 0.3, "r²SCAN, half a hole": 0.37, "LAK, whole hole": 0.3}, "least": {"r²SCAN, whole hole": 537.81, "r²SCAN, half a hole": 537.91, "LAK, whole hole": 537.76}, "most": {"r²SCAN, whole hole": 539.12, "r²SCAN, half a hole": 539.43, "LAK, whole hole": 539.07}, "mean_by_the_atom's_neighbours,_or_for_a_hydroxyl's_H_by_its_O's": {"In2Ga2 (4 values)": {"r²SCAN, whole hole": 538.72, "r²SCAN, half a hole": 539.0, "LAK, whole hole": 538.72}, "In2GaZn (5 values)": {"r²SCAN, whole hole": 538.38, "r²SCAN, half a hole": 538.55, "LAK, whole hole": 538.34}, "In3 (3 values)": {"r²SCAN, whole hole": 538.04, "r²SCAN, half a hole": 538.13, "LAK, whole hole": 538.02}, "InGa2Zn (3 values)": {"r²SCAN, whole hole": 538.62, "r²SCAN, half a hole": 538.91, "LAK, whole hole": 538.58}, "InGaZn (4 values)": {"r²SCAN, whole hole": 538.57, "r²SCAN, half a hole": 538.84, "LAK, whole hole": 538.51}, "InGaZn2 (4 values)": {"r²SCAN, whole hole": 538.73, "r²SCAN, half a hole": 539.03, "LAK, whole hole": 538.68}}}, "the mean energy of the most changed O within 4 Å at charge 0, in eV": {"values": 31, "how_many_of_those_are_of_a_form_that": {"leaves a lasting rearrangement of the film": 3, "is shallow in r²SCAN, and may ionise in a larger cell": 2}, "mean": {"r²SCAN, whole hole": 538.54, "r²SCAN, half a hole": 538.76, "LAK, whole hole": 538.52}, "standard_deviation": {"r²SCAN, whole hole": 0.28, "r²SCAN, half a hole": 0.33, "LAK, whole hole": 0.28}, "least": {"r²SCAN, whole hole": 537.95, "r²SCAN, half a hole": 537.94, "LAK, whole hole": 537.94}, "most": {"r²SCAN, whole hole": 539.08, "r²SCAN, half a hole": 539.35, "LAK, whole hole": 539.07}, "mean_by_the_atom's_neighbours,_or_for_a_hydroxyl's_H_by_its_O's": {"Ga2Zn2 (3 values)": {"r²SCAN, whole hole": 538.39, "r²SCAN, half a hole": 538.71, "LAK, whole hole": 538.34}, "InGa2 (5 values)": {"r²SCAN, whole hole": 538.82, "r²SCAN, half a hole": 539.11, "LAK, whole hole": 538.81}, "InGaZn (6 values)": {"r²SCAN, whole hole": 538.62, "r²SCAN, half a hole": 538.81, "LAK, whole hole": 538.59}}}}